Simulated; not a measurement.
{"formula": "GeS2", "space_group": "I-42d", "property": "point defect", "of": {"defect": "As on Ge's site"}, "method": {"name": "DD-RSH-CAM supercell at one k-point, with the atoms held where r²SCAN left them after a search in PBEsol, and corrected for its size", "program": "VASP 6.6.1, with our DFT code for the band gap and the permittivities, and pydefect 0.10.1 for the correction", "known_error": "Seventeen donors' levels were 0.19 eV from measured ones on average, but the six deeper than 0.1 eV were 0.4 off and the worst 1.7."}, "notes": ["Charges from +1 to −1 were calculated, in a supercell of 48 atoms whose images lie 11.4 Å apart. There, at one mean-value k-point, away from Γ, VASP relaxed seven defect structures with PBEsol, and then, with r²SCAN, the best at each charge that the defect held. A relaxation stops, often at its first step in the second functional, once it is predicted to gain under 4 meV more in the first or 8 meV in the second, and that gain is counted. One that runs out of steps may have up to 50 meV left. The size correction (after Kumagai and Oba) uses a static permittivity of 7.5 to 9.0 by axis.", "Only the nearest neighbours are listed, so longer bonds may be left out.", "The remaining notes are on the crystal's structure and ground state.", "The measured crystal that matches it was made under high pressure, and may be only metastable at normal pressure.", "A real form can lie above another if it is made at high pressure or temperature. DFT can also misrank two forms, as r²SCAN puts rutile above anatase, and hcp Co above bcc.", "The gap in r²SCAN is typically 20 to 30% too narrow, by our tests."], "caution": "Some of these results are doubtful; see the notes after them.", "structure": {"cell": {"a": 5.676, "c": 9.018}, "sites": [["Ge", "4a", 0, 0, 0], ["S", "8d", 0.2283, 0.25, 0.125]], "relaxed_in": "r²SCAN", "starting_structure": "a measured one from the Crystallography Open Database"}, "values": {"host_band_gap_eV": 4.43, "stable_charges": [1, 0, -1], "transition_levels": [{"charges": "+1/0", "above_valence_band_eV": 2.42, "below_conduction_band_eV": 2.01}, {"charges": "0/-1", "above_valence_band_eV": 2.45, "below_conduction_band_eV": 1.97}]}, "ground_state": {"method": "r²SCAN", "program": "our DFT code", "energy_above_hull_meV_per_atom": 7, "magnetic_order": "none"}, "notes_on_the_results": {"notes": ["VASP then ran DD-RSH-CAM on three of the defect's structures and on the perfect cell, with the atoms held. Those are the states that were stable in r²SCAN or might become so, and the hybrid hasn't tested any other charge. The valence-band top is the perfect cell's highest level, moved by r²SCAN's step from its k-point to the true top, and the gap of 4.4 eV is DD-RSH-CAM's by our DFT code. DD-RSH-CAM's share of exact exchange falls from 100% at short range to 19% at long range, which is the inverse of the crystal's electronic permittivity, and is half way between at 0.4 Å.", "As the Fermi level rises through the gap, the defect's charge goes from +1 to 0, then −1. (+1/0) lies 2.42 eV above the valence-band top and 2.01 eV below the conduction-band bottom. (0/−1) lies 2.45 eV above the valence-band top and 1.97 eV below the conduction-band bottom.", "Counting from the valence-band top, the study from r²SCAN's energies, in HSE06's gap of 3.7 eV, has (+1/0) at 1.82 eV; (0/−1) at 1.98 eV. That puts (+1/0) 1.88 eV and (0/−1) 1.72 eV below HSE06's conduction-band bottom.", "At a charge of +1, it has 4 S at 2.20 Å, where Ge had 4 S at 2.23 Å. At a charge of 0, with one unpaired electron and 75% of the atoms' spin on two S and one As, it has 4 S at 2.28 to 2.39 Å, where Ge had 4 S at 2.23 Å. At a charge of −1, it has 4 S at 2.32 to 2.54 Å, where Ge had 4 S at 2.23 Å, and lies 0.5 Å off the site.", "The charge 0 is stable by only 0.02 eV, which is within this method's error, so it may not be stable at all.", "The remaining notes are on the crystal's structure and ground state.", "Its volume ends 6% larger than in the measured structure from which it began, which is beyond the usual error.", "The crystal lies 7 meV per atom above another structure of this formula, a measured one (COD 2106673) in space group P2_1/c, whose strongest bonds, judged by their lengths, form layers."]}, "run_times": {"this_property": ["Our DFT code, r²SCAN DFPT permittivity and Born charges with their ground state (6 atoms, 75 k-points, further k-points of its own for the field's response): 9 s on 4 vCPUs (AMD EPYC).", "Our DFT code, RPA@r²SCAN dielectric matrix at one q-point with its ground state (6 atoms, 4 k-points, 1,304 empty bands, 150 eV screening cutoff): 12 s on 16 vCPUs (AMD EPYC).", "Our DFT code, DD-RSH-CAM single point (6 atoms, 75 k-points): 20 s on 16 vCPUs (AMD EPYC).", "Our DFT code, DD-RSH-CAM's screened stand-in single point with band energies (6 atoms, 75 k-points, bands at 7 k-points): 49 s on 16 vCPUs (AMD EPYC).", "Our DFT code, r²SCAN single point (6 atoms, 75 k-points): 5 s on 4 vCPUs (AMD EPYC).", "Our DFT code, HSE06 single point with band energies (6 atoms, 75 k-points, bands at 7 k-points): 40 s on 16 vCPUs (AMD EPYC).", "Our DFT code, r²SCAN single point with band energies (6 atoms, 5×5×5 k-mesh, bands at 4 k-points): 6 s on 4 vCPUs (AMD EPYC).", "Our DFT code, r²SCAN DFPT Γ-point phonons, permittivity and Born charges with their ground state (6 atoms, 75 k-points, further k-points of its own for the field's response): 14 s on 16 vCPUs (AMD EPYC).", "pydefect, finite-size charge corrections, 8 runs: 2 to 3 s each on 4 vCPUs (AMD EPYC), summing to 19 s.", "Its runs, timed or not, include those on the perfect crystal, and the semilocal search for the defect's structures."]}}